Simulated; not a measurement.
{"formula": "FeCoAl2", "space_group": "P4/mmm", "property": "plasma frequency and Fermi velocity", "method": {"name": "r²SCAN", "program": "The DFT code and BoltzTraP2 26.3.1", "known_error": "In our tests on 28 metals, its plasma frequencies missed the measured ones by 13% in the median and were mostly too high, most of all in the magnets Fe and FeSn, at 1.7 and 2.6 times the measured."}, "notes": ["BoltzTraP2 interpolated the bands from 196 irreducible k-points. The sums over the Fermi surface are at 300 K, without spin–orbit coupling. The plasma frequency is Drude's, unscreened. All electrons are taken to have one mean free path λ, which isn't calculated. Correlations that make electrons heavier are left out.", "These are the figures of the magnetic order that is given, and can change much with that order.", "The remaining notes are on the crystal's structure and ground state.", "r²SCAN puts the magnetic metals Cr, Fe and Co too low in energy beside many of their compounds, so one that has been made can seem unstable, most of all where that element is among its competing phases.", "r²SCAN can give a metal moments that are too large, or that the real one lacks, and can choose the wrong order."], "structure": {"cell": {"a": 2.781, "c": 6.177}, "sites": [["Fe", "1a", 0, 0, 0], ["Co", "1b", 0, 0, 0.5], ["Al", "2h", 0.5, 0.5, 0.2642]], "relaxed_in": "r²SCAN", "starting_structure": "a calculated one from the Alexandria database"}, "values": {"plasma_frequency_eV": 2.77, "rms_fermi_velocity_1e5_m_per_s": 3.61, "resistivity_times_mean_free_path_1e-16_ohm_m2": 25.4, "lowest_plasma_frequency_eV": 2.65, "highest_plasma_frequency_eV": 3.01, "resistivity_times_mean_free_path_along_best_axis_1e-16_ohm_m2": 24.0, "resistivity_times_mean_free_path_along_worst_axis_1e-16_ohm_m2": 28.7}, "ground_state": {"method": "r²SCAN", "program": "dft", "energy_above_hull_meV_per_atom": 15, "magnetic_order": "antiferromagnetic"}, "notes_on_the_results": {"notes": ["The plasma frequency is 2.65 eV in the ab plane and 3.01 along c, with a root mean square of 2.77. On their own k-mesh, these sums have 0.27 states per eV and atom at the Fermi level.", "The resistivity times λ is 24.0 × 10⁻¹⁶ Ω m² in the ab plane and 28.7 along c, with a harmonic mean of 25.4."]}, "run_times": {"this_property": ["r²SCAN single point with band energies, 3 runs (8 atoms, 968 k-points, spin-polarised): from 7 s (bands at 84 k-points) to 12 s (bands at 320 k-points) on 16 vCPUs (AMD EPYC), summing to 28 s.", "BoltzTraP2, band interpolation and Boltzmann transport, 2 runs (8 atoms, 10 bands): 5 s (84 irreducible k-points) and 9 s (196 irreducible k-points) on 4 vCPUs (AMD EPYC).", "Together these used 8.4 vCPU-minutes."]}}